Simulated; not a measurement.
{"formula": "YNbO4", "space_group": "C2/c", "property": "surface energy and band edges", "of": {"face": "(0 1 0)", "termination": "2 O, with Y at 0.90 Å beneath it as cut"}, "method": {"name": "r²SCAN on a slab, with HSE06 for the band edges that are marked so", "program": "dft", "known_error": "In our tests on ten faces, ionisation energies were on average 0.4 eV off in HSE06 and 0.8 in r²SCAN, and up to 1.1 and 1.7 too low (MgO), and seven faces' affinities 0.3 and 0.4 eV off on average, and up to 0.9 and 1.2; the surface energy is untested."}, "notes": ["The cut breaks 14.9 Y–O (2.38 Å) bonds per nm², for the two new faces together.", "The slab is bare and stoichiometric. A learned potential (PET-OMat) chose its cut and starting positions, from which r²SCAN relaxed it, with its middle held. A reconstruction may have been missed.", "The remaining notes are on the crystal's structure and ground state.", "In a wide-gap oxide of Ti, V, Nb, Ta, Mo or W, the gap in r²SCAN is typically 0 to 15% below the measured edge of absorption, by our tests."], "structure": {"cell": {"a": 7.084, "b": 10.985, "c": 5.093, "beta": 131.81}, "sites": [["Y", "4e", 0, 0.1285, 0.25], ["Nb", "4e", 0, 0.6081, 0.25], ["O", "8f", 0.1604, 0.2896, 0.6617], ["O", "8f", 0.2469, 0.4675, 0.2017]], "relaxed_in": "r²SCAN", "starting_structure": "a measured one from the Crystallography Open Database", "slab": {"atoms": 36, "thickness_A": 16.5, "surface_cell": {"a": 5.09, "b": 5.29, "gamma": 94.0}}}, "values": {"surface_energy_J_per_m2": 0.81, "ionisation_energy_eV": 7.67, "electron_affinity_eV": 3.53, "ionisation_energy_hse06_eV": 8.42, "electron_affinity_hse06_eV": 3.18, "gap_at_face_eV": 4.14, "tensile_surface_stress_averaged_over_directions_N_per_m": 1.2, "outer_atoms_move_out_from_slab_middle_A": {"O": -0.03}}, "ground_state": {"method": "r²SCAN", "program": "dft", "energy_above_hull_meV_per_atom": 0, "magnetic_order": "none"}, "run_times": {"this_property": ["The learned potential PET-OMat, first guess at the structure, which DFT may not use (12 atoms): 9 s on 4 vCPUs (AMD EPYC).", "The learned potential PET-OMat, screening and relaxations of candidate slabs, 3 runs (at most 128 atoms): from 85 s (1 face) to 5.2 min (14 faces) on 16 vCPUs, summing to 8.2 min.", "r²SCAN relaxation in a fixed cell, 6 runs (cell with vacuum): from 23 s (24 atoms, 16 k-points, 5 steps) to 3.8 min (60 atoms, 12 k-points, 6 steps) on 16 vCPUs (AMD EPYC), summing to 11 min.", "r²SCAN single point, 7 runs: from 5 s (12 atoms, 80 k-points) to 17 s (24 atoms, 16 k-points, cell with vacuum) on 4 vCPUs (AMD EPYC), summing to 75 s.", "r²SCAN single point, 5 runs (16 k-points, cell with vacuum): from 9 s (36 atoms) to 65 s (60 atoms) on 16 vCPUs (AMD EPYC), summing to 2.6 min.", "r²SCAN single point with band energies, 3 runs (16 k-points, cell with vacuum): from 23 s (36 atoms, bands at 38 k-points) to 1.8 min (60 atoms, bands at 29 k-points) on 16 vCPUs, summing to 3.5 min.", "r²SCAN single point with band energies, 2 runs (12 atoms, 45 k-points, bands at 1 k-point): 4 s each on 4 vCPUs (AMD EPYC).", "HSE06 single point with band energies (12 atoms, 45 k-points, bands at 6 k-points): 56 s on 16 vCPUs (Intel Xeon).", "HSE06 single point, 3 runs (cell with vacuum): from 1.9 min (24 atoms, 9 k-points) to 12 min (36 atoms, 6 k-points) on 16 vCPUs, summing to 21 min.", "Together these used 13 vCPU-hours.", "These runs were for 3 cuts of its faces together."]}}